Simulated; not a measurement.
{"formula": "TlGeAsO6", "space_group": "P312", "property": "Bader charges", "method": {"name": "r²SCAN, with Bader's analysis of the density", "program": "our DFT code", "known_error": "In our tests on over 100 crystals, our DFT code's and VASP's mean charges of an element differed by 0.01 e in the median, and by about 0.3 e at most, in perchlorates, where our DFT code's match a calculation with all the electrons."}, "notes": ["A Bader charge is not an oxidation state: in a salt it's usually smaller, and in an alloy it also counts how the atoms share the space.", "Our own script averages the atoms' charges, and gives any maximum of the density on a bond between two like atoms of a non-metal or metalloid to those atoms.", "The values leave out spin–orbit coupling.", "The remaining notes are on the crystal's structure and ground state.", "The gap in r²SCAN is typically 20 to 30% too narrow, by our tests."], "values": {"mean_charges_e": {"Tl": 1.8, "Ge": 2.56, "As": 2.89, "O": -1.21}, "mean_basin_volumes_Å3": {"Tl": 15.3, "Ge": 6.0, "As": 5.8, "O": 12.1}}, "structure": {"cell": {"a": 4.918, "c": 4.746}, "sites": [["Tl", "1a", 0, 0, 0], ["Ge", "1d", "1/3", "2/3", 0.5], ["As", "1f", "2/3", "1/3", 0.5], ["O", "6l", 0.3766, 0.0075, 0.2845]], "relaxed_in": "r²SCAN", "starting_structure": "a calculated one from the Alexandria database"}, "ground_state": {"method": "r²SCAN", "program": "our DFT code", "energy_above_hull_meV_per_atom": 0, "magnetic_order": "none"}, "run_times": {"this_property": ["Our DFT code, r²SCAN single point with Bader charges (9 atoms, 8×8×8 k-mesh): 31 s on 4 vCPUs (Intel Xeon)."]}}